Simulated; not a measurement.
{"formula": "ZnBeTe2", "space_group": "Pmn2_1", "property": "quasiparticle band gap", "method": {"name": "G₀W₀ from r²SCAN, without phonons or spin–orbit coupling, but for the values that name the coupling", "program": "dft", "known_error": "In our tests on 16 semiconductors with heavy atoms, none an oxide, G₀W₀ from r²SCAN missed the measured band gap by 0.2 eV on average without spin–orbit coupling, and by 0.13 with it."}, "notes": ["For the gap with spin–orbit coupling, each band edge is moved as the coupling moves it in r²SCAN.", "The DFT code gives the quasiparticle levels, and our own scripts extrapolate them in plane waves and k-points and interpolate them onto a denser mesh of k-points.", "Coordinates of k are in the reciprocal axes of the conventional cell."], "structure": {"cell": {"a": 4.121, "b": 7.19, "c": 6.796}, "sites": [["Zn", "2a", 0, 0.0901, 0], ["Be", "2a", 0, 0.4222, 0.4972], ["Te", "2a", 0, 0.1013, 0.3837], ["Te", "2a", 0, 0.4316, 0.8623]], "relaxed_in": "r²SCAN+rVV10", "starting_structure": "a calculated one from the Alexandria database"}, "values": {"band_gap_eV": 2.97, "gap_type": "indirect", "valence_top_at": "Γ", "conduction_bottom_at": "zone-boundary point k = (0.5, 0.5, 0)", "least_direct_gap_eV": 3.08, "least_direct_gap_at": "Γ", "numerical_error_eV": 0.07, "quasiparticle_weight_at_valence_top": 0.79, "quasiparticle_weight_at_conduction_bottom": 0.8, "gap_between_the_same_states_in_r²SCAN_eV": 2.16, "gap_between_the_same_states_with_bare_exchange_eV": 7.9, "band_gap_with_spin_orbit_eV": 2.72, "least_direct_gap_with_spin_orbit_eV": 2.87}, "ground_state": {"method": "r²SCAN+rVV10", "program": "dft", "energy_above_hull_meV_per_atom": 24, "band_gap_eV": 2.11, "band_gap_with_spin_orbit_eV": 1.86, "magnetic_order": "none"}, "notes_on_the_results": {"notes": ["G₀W₀ starts from r²SCAN without rVV10, whose gap on this structure is 2.15 eV.", "On 18 k-points, with the screening and the empty bands cut off at 100 eV, G₀W₀'s gap is an unconverged 2.79 eV. Extrapolating the mesh, from 12 and 18 points, changes that by +0.03 eV. Extrapolating the basis, by runs with harder PAW files and cutoffs of up to 260 eV on a coarser mesh, and by a remainder that is fitted to higher cutoffs in small cells, changes it by +0.14 eV. The numerical error is about ±0.07 eV, mostly from the basis."]}, "run_times": {"this_property": ["G₀W₀@r²SCAN quasiparticle energies with their ground state, 6 runs (8 atoms): from 8 s (2 k-points, 503 bands, 100 eV screening cutoff) to 60 s (2 k-points, 1,973 bands, 260 eV screening cutoff) on 4 vCPUs (AMD EPYC), summing to 3.2 min.", "r²SCAN+rVV10 single point with band energies, 2 runs (8 atoms, 54 k-points): 7 s (bands at 2 k-points) and 9 s (bands at 8 k-points) on 4 vCPUs (AMD EPYC).", "r²SCAN single point, 2 runs (8 atoms): 4 s (54 k-points) and 10 s (180 k-points) on 4 vCPUs (AMD EPYC).", "r²SCAN single point with band energies, 4 runs (8 atoms, 54 k-points): from 6 s (bands at 7 k-points) to 14 s (bands at 78 k-points) on 4 vCPUs (AMD EPYC), summing to 34 s.", "r²SCAN+SOC single point with band energies (8 atoms, 54 k-points, with a search for the band edges over many further k-points): 10 s on 16 vCPUs (AMD EPYC).", "r²SCAN single point with band energies (8 atoms, 54 k-points, bands at 2 k-points): 8 s on 4 vCPUs (AMD EPYC).", "Together these used 20 vCPU-minutes."]}}